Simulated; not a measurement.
{"formula": "LaCuP", "space_group": "P-6m2", "property": "orbital make-up of the electronic states", "method": {"name": "r²SCAN, with Löwdin's projections of the states", "program": "our DFT code", "known_error": "In our tests on 61 crystals, our DFT code and VASP agreed within 0.05 eV on a centre and 1 point on a share nine times in ten, but another choice of orbitals often changes a share by 10 to 60% of itself, and typically moves a centre by 0.1 eV, or by 0.3 for an early metal's d and 0.7 for a metal's p."}, "notes": ["Our DFT code projects the states on free atoms' orbitals, made orthogonal by Löwdin's method, and our own script averages over energy, so counts and shares are approximate.", "A shell's centre is the mean energy of the middle 80% of its filled states, over all its element's atoms, and its marks are the means around their 10% and 90% points. Its count includes its share of the bonds, so a formally empty shell has one too.", "Energies are from the Fermi level, and states are counted down to −12 eV, or −17 for La 5d and P 3p. A shell may have gaps between its marks, so its centre is a mean and needn't be a level. Weight in a distant band can pull a mark far out, and the centre too.", "Densities of states are of both spins, and are converged to about 5%, except beside narrow peaks and in dips. Those at the Fermi level are averaged over about 0.1 eV, so beside a steep edge they take in its tail.", "The rest of the states lies in shells that aren't named, such as most elements' outer s, or in no orbital, as between the atoms. Most metals' empty p shells aren't projected on, so their neighbours' counts and shares take in part of that weight.", "The d shell of La is wide enough to take in part of the neighbours' states, so its weight in the filled states and at the Fermi level can be too high.", "The f shell of La is empty in the free atom, so its count is mixed in from other states, and its weight in the filled states and at the Fermi level depends much on the projection."], "caution": "The crystal's structure or ground state is in some doubt; see the notes after the results.", "values": {"filled_shells": {"La 5d": {"electrons_per_atom": 2.3, "centre_eV": -2.68, "lower_mark_eV": null, "upper_mark_eV": -0.3}, "La 4f": {"electrons_per_atom": 0.2, "centre_eV": -2.43, "lower_mark_eV": -5.8, "upper_mark_eV": -0.3}, "Cu 3d": {"electrons_per_atom": 9.7, "centre_eV": -3.76, "lower_mark_eV": -4.8, "upper_mark_eV": -2.5}, "P 3p": {"electrons_per_atom": 3.9, "centre_eV": -3.67, "lower_mark_eV": -5.8, "upper_mark_eV": -1.7}}, "states_at_the_fermi_level_per_eV_per_atom": 0.66, "mean_states_per_eV_per_atom_in_ranges_from_the_fermi_level": {"−1.5 to 0 eV": 0.32, "−0.3 to 0 eV": 0.43, "0 to 0.3 eV": 0.7, "0 to 1.5 eV": 0.49}, "shares_at_the_fermi_level_percent": {"La 5d": 68, "P 3p": 7, "Cu 3d": 5, "La 4f": 4, "the rest": 17}, "states_at_the_fermi_level_per_eV_per_atom_of_its_element": {"La 5d": 1.34, "La 4f": 0.085, "Cu 3d": 0.095, "P 3p": 0.13}}, "structure": {"cell": {"a": 4.032, "c": 4.282}, "sites": [["La", "1a", 0, 0, 0], ["Cu", "1d", "1/3", "2/3", 0.5], ["P", "1f", "2/3", "1/3", 0.5]], "relaxed_in": "r²SCAN", "starting_structure": "a calculated one from the Alexandria database"}, "ground_state": {"method": "r²SCAN", "program": "our DFT code", "energy_above_hull_meV_per_atom": 101, "magnetic_order": "ferromagnetic", "kind_of_order_is_decided_in_this_method": false}, "notes_on_the_results": {"notes": ["Part of La 5d lies far down, among the s bands, which pull its lower mark down to −8.1 eV, so that isn't given as a value.", "Within 1.5 eV of the Fermi level the density of states, per eV and atom and averaged over about 0.1 eV, is highest (0.94) at the upper end of that range. Within 1.5 eV of the Fermi level it is lowest (0.17) at +0.70 eV.", "The remaining notes are on the crystal's structure and ground state.", "Another structure of this formula, one from Alexandria in space group P6_3/mmc, lies 15 meV per atom below the crystal.", "The magnetic order is undecided, since a rougher run with opposed spins, which are slight within the atomic spheres, ended near or below parallel spins and wasn't followed up. DFT often gives a metal weak moments that the real one lacks, so this one's may not be real."]}, "run_times": {"this_property": ["Our DFT code, r²SCAN single point with density of states, 2 runs (3 atoms, 5,415-point k-mesh for the density of states, spin-polarised): 1.9 min (800 k-points) and 2.2 min (2,925 k-points) on 4 vCPUs (Intel Xeon)."]}}